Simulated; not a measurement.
{"formula": "ZrRhBi", "space_group": "F-43m", "property": "surface energy and band edges", "of": {"face": "(1 1 1)", "terminations": ["Bi, with Rh at 0.93 Å beneath it as cut", "Zr, with Rh at 0.92 Å beneath it as cut"]}, "method": {"name": "r²SCAN on a slab, with HSE06 for the band edges that are marked so", "program": "dft", "known_error": "In our tests on ten faces, ionisation energies were on average 0.4 eV off in HSE06 and 0.8 in r²SCAN, and up to 1.1 and 1.7 too low (MgO), and seven faces' affinities 0.3 and 0.4 eV off on average, and up to 0.9 and 1.2; the surface energy is untested."}, "notes": ["The band edges given are the crystal's own.", "The surface stress is rough: in our test on one face of a metal, it went from 0.8 to 1.9 N/m with the mesh and the thickness.", "The cut breaks 16.9 Zr–Bi (3.20 Å), 5.6 Rh–Bi (2.77 Å) and 5.6 Zr–Rh (2.77 Å) bonds per nm², for the two new faces together.", "The slab's two sides differ, so its energy and stress are their means, and any pair of numbers is in the order of the terminations.", "The slab is bare and stoichiometric. A learned potential (PET-OMat) chose its cut and starting positions, from which r²SCAN relaxed it, with its middle held. A reconstruction may have been missed."], "caution": "Some of these results are doubtful; see the notes after them.", "structure": {"cell": {"a": 6.406}, "sites": [["Zr", "4a", 0, 0, 0], ["Rh", "4c", 0.25, 0.25, 0.25], ["Bi", "4b", 0.5, 0.5, 0.5]], "relaxed_in": "r²SCAN", "starting_structure": "a calculated one, made by putting other elements into a structure from the Materials Project or the Crystallography Open Database and relaxing it with the learned potential PET-OMat", "slab": {"atoms": 18, "thickness_A": 22.2, "surface_cell": {"a": 4.53, "b": 4.53, "gamma": 120.0}}}, "values": {"mean_surface_energy_J_per_m2": 1.68, "ionisation_energy_eV": [4.67, 3.61], "electron_affinity_eV": [3.52, 2.46], "ionisation_energy_hse06_eV": [4.69, 3.8], "electron_affinity_hse06_eV": [3.35, 2.46], "work_function_eV": [4.49, 3.43], "mean_tensile_surface_stress_averaged_over_directions_N_per_m": 1.0, "outer_atoms_move_out_from_slab_middle_A": [{"Bi": -0.11}, {"Zr": -0.12}]}, "ground_state": {"method": "r²SCAN", "program": "dft", "energy_above_hull_meV_per_atom": 0, "magnetic_order": "none"}, "notes_on_the_results": {"notes": ["The slab has no gap, because its faces have states of their own or charge passes between them. Moments or a larger reconstruction could open a gap and lower the energy.", "The band edges in HSE06 rest on its gap for the crystal, of 1.34 eV. In our tests on eight semiconductors of Ru or Ir, HSE06's gaps were 0.3 eV wider than measured on average, and r²SCAN's were the nearer in six.", "HSE06 was run on a mesh that is coarse for a slab with no gap, so its band edges are less sure.", "The values leave out spin–orbit coupling, which takes the crystal's gap from 1.14 to 1.08 eV, and can move both band edges.", "The remaining notes are on the crystal's structure and ground state.", "Spin–orbit coupling narrows the gap in r²SCAN little, if at all. In our tests on such compounds of Pb, Bi or Po, that gap was typically 20 to 30% narrower than HSE06's, which may itself be too wide."]}, "run_times": {"this_property": ["The learned potential PET-OMat, first guess at the structure, which DFT may not use (3 atoms): 8 s on 4 vCPUs (AMD EPYC).", "The learned potential PET-OMat, screening and relaxations of candidate slabs, 3 runs (at most 128 atoms): from 27 s (1 face) to 63 s (8 faces) on 16 vCPUs (AMD EPYC), summing to 2.1 min.", "r²SCAN relaxation in a fixed cell, 5 runs (cell with vacuum): from 9 s (12 atoms, 64 k-points, 4 steps) to 44 s (42 atoms, 16 k-points, 4 steps) on 16 vCPUs, summing to 1.9 min.", "r²SCAN relaxation in a fixed cell, 2 runs (cell with vacuum, 5 steps): 26 s (12 atoms, 16 k-points) and 45 s (30 atoms, 9 k-points) on 4 vCPUs (Intel Xeon).", "r²SCAN single point, 11 runs: from 5 s (3 atoms, 175 k-points) to 90 s (21 atoms, 35 k-points, cell with vacuum) on 4 vCPUs, summing to 5.3 min.", "r²SCAN single point, 4 runs (cell with vacuum): from 21 s (18 atoms, 144 k-points) to 36 s (42 atoms, 25 k-points) on 16 vCPUs (AMD EPYC), summing to 1.7 min.", "r²SCAN single point with band energies, 2 runs (cell with vacuum): 53 s (30 atoms, 35 k-points, bands at 22 k-points) and 53 s (42 atoms, 25 k-points, bands at 16 k-points) on 16 vCPUs (AMD EPYC).", "r²SCAN single point with band energies, 2 runs (3 atoms, bands at 1 k-point): 4 s (5×5×5 k-mesh) and 5 s (6×6×6 k-mesh) on 4 vCPUs (AMD EPYC).", "HSE06 single point with band energies (3 atoms, 6×6×6 k-mesh, bands at 1 k-point): 13 s on 16 vCPUs (AMD EPYC).", "HSE06 single point, 3 runs (cell with vacuum): from 35 s (12 atoms, 25 k-points) to 78 s (30 atoms, 9 k-points) on 16 vCPUs (AMD EPYC), summing to 3.1 min.", "Together these used 3.3 vCPU-hours.", "These runs were for 3 cuts of its faces together."]}}